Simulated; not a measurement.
{"formula": "Sr3CuTa2O9", "space_group": "C2/m", "property": "altermagnetism and spin splitting", "method": {"name": "r²SCAN+U (U = 3 eV on Cu)", "program": "dft", "known_error": "Its classing of a given order agreed with a second analysis for all 137 antiferromagnets in our tests, so it is as sure as the calculated order and structure."}, "notes": ["These values belong to the calculated collinear order, which may well not be the real one, and another order would have others.", "The values leave out spin–orbit coupling.", "The remaining notes are on the crystal's structure and ground state.", "In our tests on ten oxides and oxychlorides of divalent Cu, the gap in r²SCAN with a U missed measured ones by 0.4 eV on average, and was from 1.0 too narrow to 0.4 too wide.", "r²SCAN+U can choose the wrong magnetic order, or give one to a crystal that really has none.", "With a U, an order of the d orbitals can distort a crystal far more than it really does."], "structure": {"cell": {"a": 10.011, "b": 5.556, "c": 6.99, "beta": 93.34}, "sites": [["Sr", "2a", 0, 0, 0], ["Sr", "4i", 0.3327, 0, 0.6654], ["Cu", "2c", 0, 0, 0.5], ["Ta", "4i", 0.3416, 0, 0.1782], ["O", "2b", 0, 0.5, 0], ["O", "4e", 0.25, 0.25, 0], ["O", "4i", 0.1965, 0, 0.341], ["O", "8j", 0.0652, 0.2476, 0.6825]], "relaxed_in": "r²SCAN+U (U = 3 eV on Cu)", "starting_structure": "a calculated one from the Alexandria database"}, "values": {"is_altermagnet": false, "largest_spin_moment_within_a_sphere_μB": 0.75}, "ground_state": {"method": "r²SCAN+U", "program": "dft", "energy_above_hull_meV_per_atom": 4, "magnetic_order": "antiferromagnetic"}, "notes_on_the_results": {"notes": ["In the calculated order, spins are parallel out to 5.72 Å, and opposed in all of the Cu–Cu pairs at 6.99 Å and in all at 8.81 Å. The real crystal's pattern can be another.", "It isn't an altermagnet, since a translation takes one spin's atoms to the other's, which makes the two spins' bands the same at every k-point. None of the orders that were searched is one.", "The remaining notes are on the crystal's structure and ground state.", "The crystal's relaxation began in space group P-3m1 with 15 atoms in the primitive cell, and didn't keep that symmetry."]}}